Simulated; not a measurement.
{"formula": "Ba2CoNi4Ge4", "space_group": "C2/m", "property": "electric field gradients and quadrupole couplings", "method": {"name": "r²SCAN", "program": "our DFT code", "known_error": "In our tests on 74 crystals, none a known magnet or with a U, 83 quadrupole couplings lay typically 10% from the measured ones, but small ones can be far off, and in four salts with nearly degenerate d orbitals Fe's Mössbauer splittings were mostly 1.6 to 3 times too large."}, "notes": ["The gradients are for atoms at rest. Vzz is the tensor's principal value of largest size. A coupling is the size of eQVzz/h, for the isotope's tabulated quadrupole moment Q (Stone, IAEA, INDC(NDS)-0833, 2021). A site's number counts its element's sites in the structure's order.", "The gradients are those of the magnetic state, whose order, uneven filling of the orbitals or slight distortion can give a site a gradient or an asymmetry that the structure's symmetry forbids. Where it makes a site's atoms differ, the largest is given. An NQR line leaves out the hyperfine field of that order, which would split it.", "The remaining notes are on the crystal's structure and ground state.", "r²SCAN puts the magnetic metals Cr, Fe and Co too low in energy beside many of their compounds, so one that has been made can seem unstable, most of all where that element is among its competing phases.", "A non-collinear magnetic order, of which none was calculated, may be lower.", "r²SCAN can give a metal moments that are too large, or that the real one lacks, and can choose the wrong order."], "caution": "Some of these results are doubtful; see the notes after them.", "values": {"sites": {"Ba": {"Vzz_1e21_V_per_m2": -7.39, "asymmetry": 0.32, "isotope": "137Ba", "quadrupole_coupling_size_MHz": 42.2, "highest_NQR_line_MHz": 21.5}, "Co": {"Vzz_1e21_V_per_m2": 9.53, "asymmetry": 0.09, "Vzz_axis": "at 71° to its shortest bond (to Ni)", "isotope": "59Co", "quadrupole_coupling_size_MHz": 96.7, "highest_NQR_line_MHz": 20.7}, "Ni1": {"Vzz_1e21_V_per_m2": -1.94, "asymmetry": 0.89, "isotope": "61Ni", "quadrupole_coupling_size_MHz": 7.59, "highest_NQR_line_MHz": 4.26}, "Ni2": {"Vzz_1e21_V_per_m2": -2.35, "asymmetry": 0.37, "isotope": "61Ni", "quadrupole_coupling_size_MHz": 9.2, "highest_NQR_line_MHz": 4.7}, "Ge1": {"Vzz_1e21_V_per_m2": -7.53, "asymmetry": 0.73, "isotope": "73Ge", "quadrupole_coupling_size_MHz": 35.7, "highest_NQR_line_MHz": 5.68}, "Ge2": {"Vzz_1e21_V_per_m2": -5.22, "asymmetry": 0.19, "isotope": "73Ge", "quadrupole_coupling_size_MHz": 24.7, "highest_NQR_line_MHz": 4.11}}}, "structure": {"cell": {"a": 12.538, "b": 4.071, "c": 9.457, "beta": 118.28}, "sites": [["Ba", "4i", 0.3262, 0, 0.3572], ["Co", "2a", 0, 0, 0], ["Ni", "4i", 0.163, 0, 0.9255], ["Ni", "4i", 0.4644, 0, 0.8084], ["Ge", "4i", 0.033, 0, 0.3001], ["Ge", "4i", 0.3546, 0, 0.9499]], "relaxed_in": "r²SCAN", "starting_structure": "a calculated one, made by putting other elements into a structure from the Materials Project or the Crystallography Open Database and relaxing it with the learned potential PET-OMat"}, "ground_state": {"method": "r²SCAN", "program": "our DFT code", "energy_above_hull_meV_per_atom": 43, "magnetic_order": "antiferromagnetic", "kind_of_order_is_decided_in_this_method": false}, "notes_on_the_results": {"notes": ["By Löwdin's projections, Co's d orbitals hold 7.74 electrons, and dxy + dx²−y² − (dxz + dyz)/2 − dz² is +0.25, with z along the axis of Vzz. These counts move charge from anions to cations, so they compare only between sites with like neighbours, and to about 0.03 electron. A positive imbalance makes Vzz more positive, but uneven p orbitals, which aren't counted, often outweigh it.", "The gradient at Ni1 and Ni2 is less sure than the known error says. In our repeats of gradients over 0.3 × 10²¹ V/m² that passed our other checks, our DFT code's and VASP's sizes differed by over a quarter at 17 of 48 sites of Ni and 12 of 44 of Ir, against 4% of all others.", "At Ba, Ni1, Ni2, Ge1 and Ge2, a coarser mesh of k-points may change the gradient by up to a quarter, or by 0.04 × 10²¹ V/m² where it is small.", "Where the asymmetry is near 1, Vzz's sign and axis say little.", "The remaining notes are on the crystal's structure and ground state.", "The magnetic order is undecided, since the lowest states are too close to rank with confidence.", "In its magnetic order, a distortion shifts atoms by up to 0.01 Å, which is averaged out in the structure that is given."]}, "run_times": {"this_property": ["Our DFT code, r²SCAN single point with electric field gradients, 2 runs (22 atoms, spin-polarised): 5.8 min (240 k-points) and 48 min (504 k-points) on 16 vCPUs (AMD EPYC).", "Our DFT code, r²SCAN single point (22 atoms, 240 k-points, spin-polarised): 6.1 min on 16 vCPUs (AMD EPYC).", "Together these used 16 vCPU-hours."]}}